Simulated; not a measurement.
{"formula": "Tl2CO3", "space_group": "C2/m", "property": "Seebeck coefficient against doping and temperature", "of": {"carriers": "electrons"}, "method": {"name": "Boltzmann equation at a constant relaxation time, on HSE06's bands with spin–orbit coupling, as our own script fitted them to its levels and r²SCAN's", "program": "The DFT code and BoltzTraP2 26.3.1", "known_error": "In our only tests with gaps over 1 eV in r²SCAN, on three oxides and TiCoSb, whose gaps reach 2.2 eV, it fell short of all 14 measured coefficients, typically by a third."}, "notes": ["BoltzTraP2 interpolated the bands from 586 k-points that symmetry leaves distinct, and misses further points near the edges by about 3 meV.", "Each mass is that of one parabolic band with as many electrons and the same conductivity or Seebeck coefficient.", "The values without an axis are for grains of all orientations side by side. In so low a symmetry the axes are the conductivity's principal ones, which are found anew at each doping and temperature.", "While one sign of carrier conducts, the coefficient depends on how the relaxation time changes with energy, and not on its length. The second set of values has scattering in proportion to the density of states, which in doped crystals missed measurements by more, nearly always falling short, and sometimes had the wrong sign.", "The highest power factor is sought among the dopings of 10¹⁷ to 10²¹ per cm³ that give the coefficient the carriers' own sign, and leave the Fermi level within 0.5 eV of the gap.", "Doping only moves the Fermi level in the static crystal's bands, which is crude at 10²¹ per cm³. Phonon drag and polarons are left out, and whether the crystal can be so doped or so heated isn't calculated.", "The remaining notes are on the crystal's structure and ground state.", "The gap in r²SCAN+rVV10 is typically 20 to 30% too narrow, by our tests.", "With spin–orbit coupling a gap in r²SCAN+rVV10 is usually too narrow, so it needn't be nearer the real one than the gap without."], "structure": {"cell": {"a": 12.233, "b": 5.34, "c": 7.462, "beta": 122.83}, "sites": [["Tl", "4i", 0.0825, 0, 0.3056], ["Tl", "4i", 0.3652, 0, 0.2401], ["C", "4i", 0.3386, 0, 0.8064], ["O", "4i", 0.3333, 0, 0.6302], ["O", "8j", 0.1582, 0.2906, 0.103]], "relaxed_in": "r²SCAN+rVV10", "starting_structure": "a calculated one from the Materials Project"}, "values": {"net_doping_per_cm3": [1e+18, 1e+19, 1e+20, 1e+21], "seebeck_coefficient_microvolt_per_K": {"300 K": [-490, -295, -122, -38], "600 K": [-587, -390, -203, -76], "900 K": [-651, -453, -262, -110]}, "seebeck_coefficient_with_scattering_by_density_of_states_microvolt_per_K": {"300 K": [-437, -244, -82, 17], "600 K": [-526, -329, -144, 3], "900 K": [-578, -381, -188, -23]}, "seebeck_coefficient_by_axis_microvolt_per_K": {"best conducting": {"300 K": [-490, -294, -123, -41], "600 K": [-587, -390, -203, -77], "900 K": [-651, -453, -262, -107]}, "second": {"300 K": [-491, -296, -122, -36], "600 K": [-588, -391, -204, -76], "900 K": [-652, -455, -263, -115]}, "third": {"300 K": [-488, -293, -119, -35], "600 K": [-584, -387, -200, -70], "900 K": [-646, -448, -257, -102]}}, "conductivity_over_relaxation_time_1e18_per_ohm_m_s": {"300 K": [0.049, 0.49, 4.7, 37], "600 K": [0.045, 0.45, 4.4, 33], "900 K": [0.04, 0.4, 3.9, 29]}, "conductivity_over_relaxation_time_by_axis_1e18_per_ohm_m_s": {"best conducting": {"300 K": [0.062, 0.62, 6.0, 49], "600 K": [0.058, 0.58, 5.6, 44], "900 K": [0.051, 0.51, 4.9, 38]}, "second": {"300 K": [0.062, 0.62, 6.0, 47], "600 K": [0.058, 0.58, 5.6, 42], "900 K": [0.051, 0.51, 4.9, 38]}, "third": {"300 K": [0.022, 0.22, 2.1, 16], "600 K": [0.02, 0.2, 2.0, 14], "900 K": [0.018, 0.18, 1.7, 12]}}, "fermi_level_above_the_conduction_band_bottom_eV": {"300 K": [-0.08, -0.02, 0.07, 0.3], "600 K": [-0.22, -0.1, 0.04, 0.27], "900 K": [-0.39, -0.21, -0.02, 0.24]}, "conductivity_mass_in_electron_masses": {"300 K": [0.57, 0.58, 0.6, 0.76], "600 K": [0.62, 0.62, 0.64, 0.84], "900 K": [0.71, 0.71, 0.73, 0.97]}, "seebeck_mass_in_electron_masses": {"300 K": [0.97, 0.98, 0.99, 1.3], "600 K": [1.0, 1.0, 1.1, 1.3], "900 K": [1.1, 1.1, 1.2, 1.3]}, "highest_power_factor_over_relaxation_time_1e10_W_per_m_K2_s": {"300 K": 7.0, "600 K": 21, "900 K": 37}, "doping_at_that_power_factor_per_cm3": {"300 K": 9e+19, "600 K": 4e+20, "900 K": 6e+20}, "seebeck_coefficient_at_that_power_factor_microvolt_per_K": {"300 K": -129, "600 K": -119, "900 K": -141}, "gap_of_these_bands_eV": 3.46}, "ground_state": {"method": "r²SCAN+rVV10", "program": "dft", "energy_above_hull_meV_per_atom": 0, "magnetic_order": "none"}, "notes_on_the_results": {"notes": ["The bands are r²SCAN's, corrected by a fit to HSE06's own levels at 64 k-points. Near the edges the fit misses a point that is left out of it by about 22 meV, on average.", "The bands have a gap of 3.46 eV, against a gap of 2.96 eV in r²SCAN with spin–orbit coupling.", "Within 0.3 eV of their bottom, the conduction bands have minima at a point near k = (1, 0.21, 0) (2 valleys) and at Γ (one valley, 0.23 eV higher). Here k is in the reciprocal axes of the conventional cell. Valleys with a barrier of under 15 meV between them count as one."]}, "run_times": {"this_property": ["r²SCAN single point, 2 runs (12 atoms): 6 s (45 k-points) and 13 s (192 k-points) on 4 vCPUs (AMD EPYC).", "r²SCAN single point with band energies, 3 runs (12 atoms, 45 k-points): from 10 s (bands at 38 k-points) to 19 s (bands at 79 k-points) on 4 vCPUs (AMD EPYC), summing to 39 s.", "r²SCAN+SOC single point with band energies, 8 runs (12 atoms, 45 k-points): from 8 s (bands at 10 k-points) to 52 s (bands at 149 k-points) on 16 vCPUs, summing to 3.4 min.", "Gaussian-process model of a hybrid's correction to the bands, 5 runs: 2 to 3 s each on 4 vCPUs, summing to 12 s.", "HSE06+SOC single point with band energies, 4 runs (12 atoms, 3×3×3 k-mesh, light settings): from 71 s (bands at 12 k-points) to 2.3 min (bands at 18 k-points) on 16 vCPUs (Intel Xeon), summing to 6.8 min.", "BoltzTraP2, band interpolation and Boltzmann transport (12 atoms, 8 bands, 586 irreducible k-points): 7 s on 4 vCPUs (Intel Xeon).", "BoltzTraP2, band interpolation and search for valleys (12 atoms, 8 bands, 586 irreducible k-points): 4 s on 4 vCPUs (Intel Xeon).", "Together these used 2.8 vCPU-hours."]}}